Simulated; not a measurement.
{"formula": "HfTi2Ru", "space_group": "Immm", "property": "Mössbauer parameters", "of": {"nucleus": "99Ru"}, "method": {"name": "r²SCAN", "program": "dft", "known_error": "In our tests its isomer shifts missed 11 measured ones by 0.06 mm/s on average, of a range of 1.9."}, "notes": ["The parameters are for atoms at rest. Velocities are for the γ ray of 89.4 keV. The coupling is eQVzz, for the excited level's tabulated quadrupole moment Q of +231 mb (Stone, IAEA, INDC(NDS)-0833, 2021).", "The isomer shift is against Ru metal, from the density at the nucleus by a straight line that is fitted to the measured shifts of 11 sites. Four of those are complex ions, which we calculated in salts of our own choice. We haven't compared this nucleus's calculated couplings with measured ones.", "Spin–orbit coupling is left out, which can move the gradients at and beside Hf. In our tests it moved some heavy elements' by next to nothing, and Bi's in Bi₂Se₃ by over half."], "structure": {"cell": {"a": 3.156, "b": 4.598, "c": 9.363}, "sites": [["Hf", "2a", 0, 0, 0], ["Ti", "4j", 0.5, 0, 0.2753], ["Ru", "2c", 0.5, 0.5, 0]], "relaxed_in": "r²SCAN", "starting_structure": "a calculated one from the Alexandria database"}, "values": {"sites": {"Ru": {"isomer_shift_mm_per_s": 0.11, "quadrupole_coupling_mm_per_s": 0.18, "Vzz_1e21_V_per_m2": 2.29, "asymmetry": 0.29, "Vzz_axis": "along c"}}}, "ground_state": {"method": "r²SCAN", "program": "dft", "energy_above_hull_meV_per_atom": 6, "magnetic_order": "none"}, "notes_on_the_results": {"notes": ["By Löwdin's projections, Ru's d orbitals hold 7.44 electrons, and dxy + dx²−y² − (dxz + dyz)/2 − dz² is 0.00, with z along the axis of Vzz. These counts move charge from anions to cations, so they compare only between sites with like neighbours, and to about 0.03 electron. A positive imbalance makes Vzz more positive, but uneven p orbitals, which aren't counted, often outweigh it."]}, "run_times": {"this_property": ["r²SCAN single point with electric field gradients, 2 runs (4 atoms): 16 s (6,000 k-points) and 35 s (15,552 k-points) on 16 vCPUs (AMD EPYC).", "r²SCAN single point (4 atoms, 3,000 k-points): 37 s on 4 vCPUs (AMD EPYC).", "Together these used 16 vCPU-minutes."]}}